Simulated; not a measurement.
{"formula": "Mn2GeS4", "space_group": "Pnma", "property": "shifts of the vibrations at Γ with pressure", "method": {"name": "harmonic modes at Γ, from force constants by displacements in r²SCAN, in cells with 2% less and more volume, with the shape and atoms relaxed, in the same magnetic order", "program": "The DFT code, with our own scripts for the modes and their slopes", "known_error": "We haven't tested a magnet's slopes against measurement, but in 14 insulators without moments, half of 62 measured slopes, all under 10 cm⁻¹ per GPa, were met within 0.4."}, "notes": ["A Grüneisen parameter is −d ln ν/d ln V, and a slope is that times the frequency over the bulk modulus, both at zero pressure and 0 K.", "In our tests, two codes' Grüneisen parameters differed by up to 0.15 for lines above 170 cm⁻¹, and mostly by up to 0.4 for those from 90 to 150, and none under 90 was compared. For a line near 90 cm⁻¹ that pressure softens fast, they were −5.9 and −4.4.", "Polar modes are taken at their transverse frequencies.", "The remaining notes are on the crystal's structure and ground state.", "r²SCAN can choose the wrong magnetic order, or give one to a crystal that really has none."], "caution": "Some of these results are doubtful; see the notes after them.", "values": {"highest_mode_slope_cm-1_per_GPa": 5.7, "highest_mode_gruneisen_parameter": 0.8, "least_gruneisen_parameter_of_modes_from_50_cm-1": 0.1, "modes": [{"frequency_cm-1": 52, "symmetry": "Au", "allowed_in": "neither Raman nor infrared", "gruneisen_parameter": 1.1, "slope_cm-1_per_GPa": 1.0, "kinetic_energy_and_motion": "Mn 47%, S 35%, Ge 19%"}, {"frequency_cm-1": 60, "symmetry": "B3u", "allowed_in": "infrared", "gruneisen_parameter": 1.3, "slope_cm-1_per_GPa": 1.3, "kinetic_energy_and_motion": "Mn 41%, S 34%, Ge 25%; shifts GeS₄ groups"}, {"frequency_cm-1": 67, "symmetry": "B3g", "allowed_in": "Raman", "gruneisen_parameter": 0.7, "slope_cm-1_per_GPa": 0.8, "kinetic_energy_and_motion": "Mn 63%, S 23%"}, {"frequency_cm-1": 74, "symmetry": "B2u", "allowed_in": "infrared", "gruneisen_parameter": 0.1, "slope_cm-1_per_GPa": 0.2, "kinetic_energy_and_motion": "Mn 75%, S 21%"}, {"frequency_cm-1": 75, "symmetry": "Au", "allowed_in": "neither Raman nor infrared", "gruneisen_parameter": 0.5, "slope_cm-1_per_GPa": 0.7, "kinetic_energy_and_motion": "Mn 61%, S 29%"}, {"frequency_cm-1": 76, "symmetry": "Ag", "allowed_in": "Raman", "gruneisen_parameter": 1.2, "slope_cm-1_per_GPa": 1.5, "kinetic_energy_and_motion": "Mn 59%, S 29%"}, {"frequency_cm-1": 86, "symmetry": "Au", "allowed_in": "neither Raman nor infrared", "gruneisen_parameter": 0.4, "slope_cm-1_per_GPa": 0.5, "kinetic_energy_and_motion": "Mn 68%, S 16%, Ge 15%"}, {"frequency_cm-1": 90, "symmetry": "B2u", "allowed_in": "infrared", "gruneisen_parameter": 0.8, "slope_cm-1_per_GPa": 1.2, "kinetic_energy_and_motion": "Mn 85%, S 15%"}, {"frequency_cm-1": 93, "symmetry": "B2g", "allowed_in": "Raman", "gruneisen_parameter": 0.7, "slope_cm-1_per_GPa": 1.1, "kinetic_energy_and_motion": "Ge 47%, Mn 30%, S 23%; shifts GeS₄ groups"}, {"frequency_cm-1": 93, "symmetry": "B1g", "allowed_in": "Raman", "gruneisen_parameter": 0.8, "slope_cm-1_per_GPa": 1.3, "kinetic_energy_and_motion": "Ge 50%, S 28%, Mn 22%; shifts GeS₄ groups"}, {"frequency_cm-1": 96, "symmetry": "B2u", "allowed_in": "infrared", "gruneisen_parameter": 1.3, "slope_cm-1_per_GPa": 2.1, "kinetic_energy_and_motion": "Mn 75%"}, {"frequency_cm-1": 98, "symmetry": "B1u", "allowed_in": "infrared", "gruneisen_parameter": 1.6, "slope_cm-1_per_GPa": 2.6, "kinetic_energy_and_motion": "Mn 63%, S 21%, Ge 16%"}, {"frequency_cm-1": 98, "symmetry": "Ag", "allowed_in": "Raman", "gruneisen_parameter": 0.7, "slope_cm-1_per_GPa": 1.2, "kinetic_energy_and_motion": "Ge 45%, S 28%, Mn 26%; shifts GeS₄ groups"}, {"frequency_cm-1": 99, "symmetry": "B1u", "allowed_in": "infrared", "gruneisen_parameter": 0.5, "slope_cm-1_per_GPa": 0.8, "kinetic_energy_and_motion": "Mn 79%, S 19%"}, {"frequency_cm-1": 107, "symmetry": "Au", "allowed_in": "neither Raman nor infrared", "gruneisen_parameter": 1.1, "slope_cm-1_per_GPa": 2.1, "kinetic_energy_and_motion": "Mn 81%"}, {"frequency_cm-1": 109, "symmetry": "B1u", "allowed_in": "infrared", "gruneisen_parameter": 0.6, "slope_cm-1_per_GPa": 1.0, "kinetic_energy_and_motion": "Mn 69%, Ge 18%"}, {"frequency_cm-1": 109, "symmetry": "B3u", "allowed_in": "infrared", "gruneisen_parameter": 0.7, "slope_cm-1_per_GPa": 1.3, "kinetic_energy_and_motion": "Mn 64%, Ge 24%"}, {"frequency_cm-1": 113, "symmetry": "B2g", "allowed_in": "Raman", "gruneisen_parameter": 1.0, "slope_cm-1_per_GPa": 2.0, "kinetic_energy_and_motion": "S 38%, Mn 32%, Ge 30%"}, {"frequency_cm-1": 113, "symmetry": "B3u", "allowed_in": "infrared", "gruneisen_parameter": 1.4, "slope_cm-1_per_GPa": 2.6, "kinetic_energy_and_motion": "Mn 73%, Ge 18%"}, {"frequency_cm-1": 117, "symmetry": "B1u", "allowed_in": "infrared", "gruneisen_parameter": 1.1, "slope_cm-1_per_GPa": 2.3, "kinetic_energy_and_motion": "Mn 42%, Ge 36%, S 22%"}, {"frequency_cm-1": 120, "symmetry": "B3g", "allowed_in": "Raman", "gruneisen_parameter": 1.4, "slope_cm-1_per_GPa": 2.8, "kinetic_energy_and_motion": "Ge 50%, S 27%, Mn 22%; shifts GeS₄ groups"}, {"frequency_cm-1": 128, "symmetry": "Ag", "allowed_in": "Raman", "gruneisen_parameter": 1.3, "slope_cm-1_per_GPa": 2.9, "kinetic_energy_and_motion": "Mn 49%, Ge 29%, S 22%"}, {"frequency_cm-1": 132, "symmetry": "B1g", "allowed_in": "Raman", "gruneisen_parameter": 2.2, "slope_cm-1_per_GPa": 5.0, "kinetic_energy_and_motion": "Mn 62%, S 34%"}, {"frequency_cm-1": 140, "symmetry": "B3g", "allowed_in": "Raman", "gruneisen_parameter": 1.9, "slope_cm-1_per_GPa": 4.6, "kinetic_energy_and_motion": "S 91%; turns GeS₄ groups"}, {"frequency_cm-1": 140, "symmetry": "Ag", "allowed_in": "Raman", "gruneisen_parameter": 1.1, "slope_cm-1_per_GPa": 2.7, "kinetic_energy_and_motion": "Mn 39%, S 37%, Ge 24%"}, {"frequency_cm-1": 146, "symmetry": "B2g", "allowed_in": "Raman", "gruneisen_parameter": 1.2, "slope_cm-1_per_GPa": 3.0, "kinetic_energy_and_motion": "S 39%, Mn 30%, Ge 30%"}, {"frequency_cm-1": 151, "symmetry": "B2u", "allowed_in": "infrared", "gruneisen_parameter": 1.0, "slope_cm-1_per_GPa": 2.6, "kinetic_energy_and_motion": "Mn 63%, Ge 22%, S 16%"}, {"frequency_cm-1": 151, "symmetry": "B1g", "allowed_in": "Raman", "gruneisen_parameter": 1.8, "slope_cm-1_per_GPa": 4.6, "kinetic_energy_and_motion": "S 83%; turns GeS₄ groups"}, {"frequency_cm-1": 162, "symmetry": "Au", "allowed_in": "neither Raman nor infrared", "gruneisen_parameter": 2.1, "slope_cm-1_per_GPa": 5.9, "kinetic_energy_and_motion": "S 68%, Mn 32%; turns GeS₄ groups"}, {"frequency_cm-1": 164, "symmetry": "B2g", "allowed_in": "Raman", "gruneisen_parameter": 0.8, "slope_cm-1_per_GPa": 2.1, "kinetic_energy_and_motion": "Mn 74%"}, {"frequency_cm-1": 165, "symmetry": "B3u", "allowed_in": "infrared", "gruneisen_parameter": 1.2, "slope_cm-1_per_GPa": 3.5, "kinetic_energy_and_motion": "Mn 64%, S 27%"}, {"frequency_cm-1": 167, "symmetry": "B3u", "allowed_in": "infrared", "gruneisen_parameter": 1.3, "slope_cm-1_per_GPa": 3.6, "kinetic_energy_and_motion": "Mn 79%, S 20%; stretches Mn–S"}, {"frequency_cm-1": 170, "symmetry": "B2u", "allowed_in": "infrared", "gruneisen_parameter": 1.86, "slope_cm-1_per_GPa": 5.4, "kinetic_energy_and_motion": "S 84%; turns GeS₄ groups"}, {"frequency_cm-1": 176, "symmetry": "Au", "allowed_in": "neither Raman nor infrared", "gruneisen_parameter": 1.35, "slope_cm-1_per_GPa": 4.0, "kinetic_energy_and_motion": "Mn 55%, S 33%; stretches Mn–S"}, {"frequency_cm-1": 176, "symmetry": "Ag", "allowed_in": "Raman", "gruneisen_parameter": 1.3, "slope_cm-1_per_GPa": 3.9, "kinetic_energy_and_motion": "S 92%; turns GeS₄ groups"}, {"frequency_cm-1": 176, "symmetry": "B1u", "allowed_in": "infrared", "gruneisen_parameter": 1.22, "slope_cm-1_per_GPa": 3.6, "kinetic_energy_and_motion": "Mn 63%, S 22%; stretches Mn–S"}, {"frequency_cm-1": 179, "symmetry": "B1g", "allowed_in": "Raman", "gruneisen_parameter": 1.25, "slope_cm-1_per_GPa": 3.8, "kinetic_energy_and_motion": "S 94%; turns GeS₄ groups"}, {"frequency_cm-1": 180, "symmetry": "B3g", "allowed_in": "Raman", "gruneisen_parameter": 1.13, "slope_cm-1_per_GPa": 3.5, "kinetic_energy_and_motion": "S 99%"}, {"frequency_cm-1": 186, "symmetry": "B2g", "allowed_in": "Raman", "gruneisen_parameter": 1.38, "slope_cm-1_per_GPa": 4.3, "kinetic_energy_and_motion": "S 98%; stretches Mn–S"}, {"frequency_cm-1": 195, "symmetry": "B3u", "allowed_in": "infrared", "gruneisen_parameter": 1.16, "slope_cm-1_per_GPa": 3.8, "kinetic_energy_and_motion": "Mn 75%, S 20%; stretches Mn–S"}, {"frequency_cm-1": 199, "symmetry": "B1u", "allowed_in": "infrared", "gruneisen_parameter": 1.01, "slope_cm-1_per_GPa": 3.4, "kinetic_energy_and_motion": "Mn 83%"}, {"frequency_cm-1": 207, "symmetry": "Au", "allowed_in": "neither Raman nor infrared", "gruneisen_parameter": 1.47, "slope_cm-1_per_GPa": 5.2, "kinetic_energy_and_motion": "S 86%; stretches Mn–S"}, {"frequency_cm-1": 210, "symmetry": "B2u", "allowed_in": "infrared", "gruneisen_parameter": 1.15, "slope_cm-1_per_GPa": 4.1, "kinetic_energy_and_motion": "S 68%, Mn 26%; stretches Mn–S"}, {"frequency_cm-1": 212, "symmetry": "B3u", "allowed_in": "infrared", "gruneisen_parameter": 1.35, "slope_cm-1_per_GPa": 4.9, "kinetic_energy_and_motion": "S 79%, Mn 15%; stretches Mn–S"}, {"frequency_cm-1": 213, "symmetry": "B1u", "allowed_in": "infrared", "gruneisen_parameter": 1.58, "slope_cm-1_per_GPa": 5.7, "kinetic_energy_and_motion": "S 90%; stretches Mn–S"}, {"frequency_cm-1": 213, "symmetry": "B1g", "allowed_in": "Raman", "gruneisen_parameter": 1.57, "slope_cm-1_per_GPa": 5.7, "kinetic_energy_and_motion": "S 98%; bends GeS₄ groups"}, {"frequency_cm-1": 216, "symmetry": "Au", "allowed_in": "neither Raman nor infrared", "gruneisen_parameter": 1.48, "slope_cm-1_per_GPa": 5.5, "kinetic_energy_and_motion": "S 65%, Mn 31%; stretches Mn–S"}, {"frequency_cm-1": 220, "symmetry": "B2g", "allowed_in": "Raman", "gruneisen_parameter": 1.63, "slope_cm-1_per_GPa": 6.1, "kinetic_energy_and_motion": "S 91%; stretches Mn–S"}, {"frequency_cm-1": 226, "symmetry": "Ag", "allowed_in": "Raman", "gruneisen_parameter": 1.88, "slope_cm-1_per_GPa": 7.2, "kinetic_energy_and_motion": "S 79%, Mn 16%; bends GeS₄ groups"}, {"frequency_cm-1": 228, "symmetry": "B3u", "allowed_in": "infrared", "gruneisen_parameter": 1.23, "slope_cm-1_per_GPa": 4.8, "kinetic_energy_and_motion": "S 67%, Mn 26%; stretches Mn–S"}, {"frequency_cm-1": 231, "symmetry": "B1u", "allowed_in": "infrared", "gruneisen_parameter": 1.13, "slope_cm-1_per_GPa": 4.4, "kinetic_energy_and_motion": "S 71%, Mn 26%; stretches Mn–S"}, {"frequency_cm-1": 232, "symmetry": "B2u", "allowed_in": "infrared", "gruneisen_parameter": 2.07, "slope_cm-1_per_GPa": 8.1, "kinetic_energy_and_motion": "S 82%, Mn 17%; turns GeS₄ groups"}, {"frequency_cm-1": 233, "symmetry": "B3g", "allowed_in": "Raman", "gruneisen_parameter": 1.85, "slope_cm-1_per_GPa": 7.3, "kinetic_energy_and_motion": "S 94%; stretches Mn–S"}, {"frequency_cm-1": 233, "symmetry": "Ag", "allowed_in": "Raman", "gruneisen_parameter": 0.91, "slope_cm-1_per_GPa": 3.6, "kinetic_energy_and_motion": "S 92%; bends GeS₄ groups"}, {"frequency_cm-1": 245, "symmetry": "Au", "allowed_in": "neither Raman nor infrared", "gruneisen_parameter": 1.46, "slope_cm-1_per_GPa": 6.1, "kinetic_energy_and_motion": "S 88%; bends GeS₄ groups"}, {"frequency_cm-1": 247, "symmetry": "B2u", "allowed_in": "infrared", "gruneisen_parameter": 1.47, "slope_cm-1_per_GPa": 6.2, "kinetic_energy_and_motion": "S 89%; bends GeS₄ groups"}, {"frequency_cm-1": 249, "symmetry": "B3g", "allowed_in": "Raman", "gruneisen_parameter": 0.79, "slope_cm-1_per_GPa": 3.3, "kinetic_energy_and_motion": "S 95%; bends GeS₄ groups"}, {"frequency_cm-1": 250, "symmetry": "B1g", "allowed_in": "Raman", "gruneisen_parameter": 0.71, "slope_cm-1_per_GPa": 3.0, "kinetic_energy_and_motion": "S 94%; bends GeS₄ groups"}, {"frequency_cm-1": 251, "symmetry": "B2g", "allowed_in": "Raman", "gruneisen_parameter": 0.91, "slope_cm-1_per_GPa": 3.9, "kinetic_energy_and_motion": "S 76%, Mn 18%; bends GeS₄ groups"}, {"frequency_cm-1": 252, "symmetry": "B1u", "allowed_in": "infrared", "gruneisen_parameter": 1.35, "slope_cm-1_per_GPa": 5.8, "kinetic_energy_and_motion": "S 81%; bends GeS₄ groups"}, {"frequency_cm-1": 261, "symmetry": "B3u", "allowed_in": "infrared", "gruneisen_parameter": 1.32, "slope_cm-1_per_GPa": 5.8, "kinetic_energy_and_motion": "S 89%; bends GeS₄ groups"}, {"frequency_cm-1": 263, "symmetry": "B1u", "allowed_in": "infrared", "gruneisen_parameter": 1.21, "slope_cm-1_per_GPa": 5.4, "kinetic_energy_and_motion": "S 68%, Ge 20%; bends GeS₄ groups"}, {"frequency_cm-1": 272, "symmetry": "B3u", "allowed_in": "infrared", "gruneisen_parameter": 1.1, "slope_cm-1_per_GPa": 5.1, "kinetic_energy_and_motion": "S 62%, Ge 24%; bends GeS₄ groups"}, {"frequency_cm-1": 275, "symmetry": "Ag", "allowed_in": "Raman", "gruneisen_parameter": 1.05, "slope_cm-1_per_GPa": 4.9, "kinetic_energy_and_motion": "S 75%, Ge 21%; bends GeS₄ groups"}, {"frequency_cm-1": 278, "symmetry": "B2g", "allowed_in": "Raman", "gruneisen_parameter": 0.98, "slope_cm-1_per_GPa": 4.6, "kinetic_energy_and_motion": "S 77%, Ge 20%; bends GeS₄ groups"}, {"frequency_cm-1": 361, "symmetry": "B3u", "allowed_in": "infrared", "gruneisen_parameter": 0.69, "slope_cm-1_per_GPa": 4.2, "kinetic_energy_and_motion": "S 98%; stretches Ge–S symmetrically"}, {"frequency_cm-1": 361, "symmetry": "Ag", "allowed_in": "Raman", "gruneisen_parameter": 0.65, "slope_cm-1_per_GPa": 4.0, "kinetic_energy_and_motion": "S 96%; stretches Ge–S"}, {"frequency_cm-1": 362, "symmetry": "B1u", "allowed_in": "infrared", "gruneisen_parameter": 0.7, "slope_cm-1_per_GPa": 4.3, "kinetic_energy_and_motion": "S 98%; stretches Ge–S symmetrically"}, {"frequency_cm-1": 362, "symmetry": "B2g", "allowed_in": "Raman", "gruneisen_parameter": 0.66, "slope_cm-1_per_GPa": 4.1, "kinetic_energy_and_motion": "S 97%; stretches Ge–S symmetrically"}, {"frequency_cm-1": 366, "symmetry": "Ag", "allowed_in": "Raman", "gruneisen_parameter": 0.64, "slope_cm-1_per_GPa": 4.0, "kinetic_energy_and_motion": "S 76%, Ge 24%; stretches Ge–S antisymmetrically"}, {"frequency_cm-1": 367, "symmetry": "B3g", "allowed_in": "Raman", "gruneisen_parameter": 0.57, "slope_cm-1_per_GPa": 3.5, "kinetic_energy_and_motion": "S 70%, Ge 30%; stretches Ge–S antisymmetrically"}, {"frequency_cm-1": 367, "symmetry": "B2u", "allowed_in": "infrared", "gruneisen_parameter": 0.58, "slope_cm-1_per_GPa": 3.6, "kinetic_energy_and_motion": "S 70%, Ge 29%; stretches Ge–S antisymmetrically"}, {"frequency_cm-1": 369, "symmetry": "B2g", "allowed_in": "Raman", "gruneisen_parameter": 0.62, "slope_cm-1_per_GPa": 3.9, "kinetic_energy_and_motion": "S 73%, Ge 27%; stretches Ge–S antisymmetrically"}, {"frequency_cm-1": 374, "symmetry": "B1g", "allowed_in": "Raman", "gruneisen_parameter": 0.5, "slope_cm-1_per_GPa": 3.2, "kinetic_energy_and_motion": "S 69%, Ge 30%; stretches Ge–S antisymmetrically"}, {"frequency_cm-1": 375, "symmetry": "Au", "allowed_in": "neither Raman nor infrared", "gruneisen_parameter": 0.51, "slope_cm-1_per_GPa": 3.2, "kinetic_energy_and_motion": "S 68%, Ge 30%; stretches Ge–S antisymmetrically"}, {"frequency_cm-1": 381, "symmetry": "B3u", "allowed_in": "infrared", "gruneisen_parameter": 0.63, "slope_cm-1_per_GPa": 4.1, "kinetic_energy_and_motion": "S 72%, Ge 26%; stretches Ge–S antisymmetrically"}, {"frequency_cm-1": 401, "symmetry": "B1u", "allowed_in": "infrared", "gruneisen_parameter": 0.54, "slope_cm-1_per_GPa": 3.6, "kinetic_energy_and_motion": "S 69%, Ge 28%; stretches Ge–S antisymmetrically"}, {"frequency_cm-1": 412, "symmetry": "B1u", "allowed_in": "infrared", "gruneisen_parameter": 0.85, "slope_cm-1_per_GPa": 5.9, "kinetic_energy_and_motion": "S 72%, Ge 28%; stretches Ge–S antisymmetrically"}, {"frequency_cm-1": 414, "symmetry": "B3u", "allowed_in": "infrared", "gruneisen_parameter": 0.8, "slope_cm-1_per_GPa": 5.6, "kinetic_energy_and_motion": "S 70%, Ge 30%; stretches Ge–S antisymmetrically"}, {"frequency_cm-1": 415, "symmetry": "Ag", "allowed_in": "Raman", "gruneisen_parameter": 0.84, "slope_cm-1_per_GPa": 5.9, "kinetic_energy_and_motion": "S 74%, Ge 26%; stretches Ge–S antisymmetrically"}, {"frequency_cm-1": 417, "symmetry": "B2g", "allowed_in": "Raman", "gruneisen_parameter": 0.8, "slope_cm-1_per_GPa": 5.7, "kinetic_energy_and_motion": "S 73%, Ge 27%; stretches Ge–S antisymmetrically"}], "bulk_modulus_GPa": 59, "percent_change_of_axes_for_1_percent_of_volume": {"a": 0.39, "b": 0.39, "c": 0.22}}, "structure": {"cell": {"a": 12.717, "b": 7.403, "c": 6.021}, "sites": [["Mn", "4a", 0, 0, 0], ["Mn", "4c", 0.2713, 0.25, -0.0067], ["Ge", "4c", 0.0895, 0.25, 0.4146], ["S", "4c", 0.0927, 0.25, 0.7789], ["S", "4c", 0.4298, 0.25, 0.2426], ["S", "8d", 0.1677, 0.0157, 0.2495]], "relaxed_in": "r²SCAN", "starting_structure": "a measured one from the Crystallography Open Database"}, "ground_state": {"method": "r²SCAN", "program": "dft", "energy_above_hull_meV_per_atom": 0, "magnetic_order": "antiferromagnetic"}, "notes_on_the_results": {"notes": ["Those differ slightly, which adds to the error of any difference between the runs, and can by itself fail a check.", "A separate calculation of its harmonic spectrum, by frozen waves, found no imaginary mode at its own wavevectors.", "The remaining notes are on the crystal's structure and ground state.", "The crystal's relaxation moved far from the starting structure.", "An atom of Mn has a shortest bond of 2.51 Å, against 2.28 in the starting structure. So it may have ended in a higher spin state than the real crystal's, and then the structure, moments and gap aren't the real one's.", "Without a U, the gap in r²SCAN of a compound with moments on an open d shell can be several times too narrow."]}, "run_times": {"this_property": ["r²SCAN relaxation in a fixed cell, 6 runs (28 atoms, 90 k-points, spin-polarised): from 41 s (1 step) to 86 s (4 steps) on 16 vCPUs (AMD EPYC), summing to 5.9 min.", "r²SCAN finite-difference Γ-point phonons with their ground state (28 atoms, 48 k-points, spin-polarised): 21 min on 16 vCPUs (AMD EPYC).", "r²SCAN finite-difference Γ-point phonons with their ground state, 3 runs (28 atoms, 168 k-points, spin-polarised): 1.8 to 2.3 h each on 16 vCPUs (AMD EPYC), summing to 6.0 h.", "Together these used 103 vCPU-hours."]}}